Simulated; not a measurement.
{"formula": "KNaMoO2F4", "space_group": "P4/nmm", "property": "surface energy and band edges", "of": {"face": "(2 1 1)", "terminations": ["F, with Na at 0.37 Å beneath it as cut", "F, with KO2F2 at 0.17 Å beneath it as cut"]}, "method": {"name": "r²SCAN on a slab", "program": "dft"}, "notes": ["The cut parts a slightly buckled plane of atoms, and a face that ends in the whole plane can have very different values.", "The slab's two sides differ, so its energy and stress are their means, and any pair of numbers is in the order of the terminations.", "The slab is bare and stoichiometric. A learned potential (PET-OMat) chose its cut and starting positions, from which r²SCAN relaxed it, with its middle held.", "The remaining notes are on the crystal's structure and ground state.", "The gap in r²SCAN is typically 20 to 30% too narrow, by our tests."], "caution": "Some of these results are doubtful; see the notes after them.", "values": {"mean_surface_energy_J_per_m2": null, "ionisation_energy_eV": null, "electron_affinity_eV": null}, "structure": {"origin_choice": 2, "cell": {"a": 5.953, "c": 8.307}, "sites": [["K", "2a", 0.75, 0.25, 0], ["Na", "2c", 0.25, 0.25, 0.2755], ["Mo", "2c", 0.25, 0.25, 0.7593], ["O", "2c", 0.25, 0.25, 0.5489], ["O", "2c", 0.25, 0.25, 0.9789], ["F", "8j", 0.0206, 0.0206, 0.7673]], "relaxed_in": "r²SCAN", "starting_structure": "a calculated one from the Materials Project", "slab": {"atoms": 90, "thickness_A": 12.7, "surface_cell": {"a": 10.22, "b": 11.83, "gamma": 106.1}}}, "ground_state": {"method": "r²SCAN", "program": "dft", "energy_above_hull_meV_per_atom": 158, "magnetic_order": "none"}, "notes_on_the_results": {"notes": ["More than 3.5 Å below the face, neighbouring atoms move 0.7 Å against each other as the slab relaxes, so it may no longer be a piece of this crystal. So its figures are unreliable, and none is given as a value.", "The cut breaks 6.9 K–F (2.86 Å), 5.2 K–O (2.98 Å), 4.3 Na–F (2.31 Å), 2.6 Mo–F (1.93 Å) and 1.7 Na–O (2.27 to 2.46 Å) bonds per nm², for the two new faces together."], "on_the_method": {"known_error": "None applies, since it gives no value."}}, "run_times": {"this_property": ["The learned potential PET-OMat, first guess at the structure, which DFT may not use (18 atoms): 12 s on 4 vCPUs (Intel Xeon).", "The learned potential PET-OMat, screening and relaxations of candidate slabs, 3 runs (at most 128 atoms): from 90 s (1 face) to 17 min (12 faces) on 16 vCPUs, summing to 22 min.", "r²SCAN relaxation in a fixed cell, 7 runs (cell with vacuum): from 11 s (36 atoms, 9 k-points, 6 steps) to 2.4 min (126 atoms, 4 k-points, 17 steps) on 16 vCPUs (AMD EPYC), summing to 7.2 min.", "r²SCAN single point, 8 runs (cell with vacuum): from 11 s (54 atoms, 4 k-points) to 92 s (126 atoms, 4 k-points) on 16 vCPUs (AMD EPYC), summing to 4.6 min.", "r²SCAN single point, 5 runs: from 13 s (18 atoms, 48 k-points) to 35 s (36 atoms, 16 k-points, cell with vacuum) on 4 vCPUs, summing to 1.8 min.", "r²SCAN single point with band energies, 3 runs (cell with vacuum): from 23 s (54 atoms, 16 k-points, bands at 17 k-points) to 1.8 min (126 atoms, 4 k-points, bands at 14 k-points) on 16 vCPUs (AMD EPYC), summing to 3.0 min.", "r²SCAN single point with band energies (18 atoms, 32 k-points, bands at 1 k-point): 12 s on 4 vCPUs (AMD EPYC).", "HSE06 single point (18 atoms, 32 k-points): 19 s on 16 vCPUs (AMD EPYC).", "HSE06 single point, 2 runs (cell with vacuum): 24 s (36 atoms, 9 k-points) and 69 s (54 atoms, 4 k-points) on 16 vCPUs (AMD EPYC).", "Together these used 10 vCPU-hours.", "These runs were for 4 cuts of its faces together."]}}